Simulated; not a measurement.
{"formula": "Cd5(BO3)3F", "space_group": "Cm", "property": "electric field gradients and quadrupole couplings", "method": {"name": "r²SCAN", "program": "dft", "known_error": "In our tests on 74 crystals, 83 quadrupole couplings of various elements lay typically 10% from the measured ones, and within 25% four times in five, though small ones can be far off."}, "notes": ["The gradients are for atoms at rest. Vzz is the tensor's principal value of largest size. A coupling is the size of eQVzz/h, for the isotope's tabulated quadrupole moment Q (Stone, IAEA, INDC(NDS)-0833, 2021). A site's number counts its element's sites in the structure's order.", "The remaining notes are on the crystal's structure and ground state.", "The gap of an oxide of Zn, Cd, In or tetravalent Sn in r²SCAN is often half the real one."], "caution": "Some of these results are doubtful; see the notes after them.", "structure": {"cell": {"a": 8.039, "b": 15.888, "c": 3.431, "beta": 99.59}, "sites": [["Cd", "2a", 0, 0, 0], ["Cd", "4b", 0.1076, 0.3813, 0.2874], ["Cd", "4b", 0.2296, 0.1765, 0.6274], ["B", "2a", 0.3512, 0, 0.6775], ["B", "4b", 0.4106, 0.3032, 0.0453], ["O", "2a", 0.1794, 0, 0.5796], ["O", "4b", 0.0497, 0.1448, 0.0613], ["O", "4b", 0.2552, 0.3263, 0.8391], ["O", "4b", 0.4215, 0.2273, 0.2394], ["O", "4b", 0.4373, 0.0753, 0.7259], ["F", "2a", 0.7947, 0, 0.395]], "relaxed_in": "r²SCAN", "starting_structure": "a measured one from the Crystallography Open Database"}, "values": {"sites": {"Cd1": {"Vzz_1e21_V_per_m2": 5.09, "asymmetry": 0.33}, "Cd2": {"Vzz_1e21_V_per_m2": 6.02, "asymmetry": 0.8}, "Cd3": {"Vzz_1e21_V_per_m2": 5.21, "asymmetry": 0.26}, "B1": {"Vzz_1e21_V_per_m2": 2.77, "asymmetry": 0.04, "Vzz_axis": "at 90° to its shortest bond (to O)", "isotope": "11B", "quadrupole_coupling_size_MHz": 2.72, "highest_NQR_line_MHz": 1.36}, "B2": {"Vzz_1e21_V_per_m2": 2.76, "asymmetry": 0.06, "Vzz_axis": "at 90° to its shortest bond (to O)", "isotope": "11B", "quadrupole_coupling_size_MHz": 2.71, "highest_NQR_line_MHz": 1.36}, "O1": {"Vzz_1e21_V_per_m2": -8.26, "asymmetry": 0.47, "isotope": "17O", "quadrupole_coupling_size_MHz": 5.11, "highest_NQR_line_MHz": 1.48}, "O2": {"Vzz_1e21_V_per_m2": -3.98, "asymmetry": 0.88, "isotope": "17O", "quadrupole_coupling_size_MHz": 2.46, "highest_NQR_line_MHz": 0.664}, "O3": {"Vzz_1e21_V_per_m2": -7.2, "asymmetry": 0.39, "isotope": "17O", "quadrupole_coupling_size_MHz": 4.46, "highest_NQR_line_MHz": 1.3}, "O4": {"Vzz_1e21_V_per_m2": -4.96, "asymmetry": 0.94, "isotope": "17O", "quadrupole_coupling_size_MHz": 3.07, "highest_NQR_line_MHz": 0.82}, "O5": {"Vzz_1e21_V_per_m2": -4.76, "asymmetry": 0.62, "isotope": "17O", "quadrupole_coupling_size_MHz": 2.95, "highest_NQR_line_MHz": 0.829}, "F": {"Vzz_1e21_V_per_m2": 1.99, "asymmetry": 0.8}}}, "ground_state": {"method": "r²SCAN", "program": "dft", "energy_above_hull_meV_per_atom": 1, "magnetic_order": "none"}, "notes_on_the_results": {"notes": ["By Löwdin's projections, B1's p orbital along the axis of Vzz holds 0.57 electrons, and the two across it 0.65 each on average; B2's p orbital along the axis of Vzz holds 0.57 electrons, and the two across it 0.65 each on average. These counts move charge from anions to cations, so they compare only between sites with like neighbours, and to about 0.03 electron. In our tests an imbalance of under 0.2 electron followed the gradient poorly.", "Where the asymmetry is near 1, Vzz's sign and axis say little."]}, "run_times": {"this_property": ["r²SCAN single point with electric field gradients (18 atoms, 192 k-points): 14 s on 16 vCPUs (AMD EPYC).", "r²SCAN single point (18 atoms, 192 k-points): 15 s on 16 vCPUs (AMD EPYC).", "Together these used 7.7 vCPU-minutes."]}}